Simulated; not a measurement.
{"formula": "CaIrGe2Si", "space_group": "I4mm", "property": "optical response and colour of a metal", "method": {"name": "r²SCAN", "program": "dft", "known_error": "In our tests on 21 metals, its reflectance near 633 nm missed the measured one by 4 percentage points in the median, but by 19 to 28 in copper, TiN and AuAl₂, and in an earlier test by 38 in VN."}, "notes": ["The spectrum is that of independent particles, without local fields or spin–orbit coupling. The free electrons' damping isn't calculated, but taken as 0.1 eV. The transitions between bands are smeared by 0.1 eV, and their lifetimes, which would smooth peaks and dips, are left out.", "A reflectance is a flat surface's at normal incidence, and the colour is that of its mirror reflection in daylight. They and ε are means over polarisations. The film is free-standing and has that mean ε, and the sunlight is AM1.5G. The sphere is far smaller than the wavelength, and a value for a range is a mean over photon energy. The dip is the lowest clear local minimum from 390 to 750 nm, and its place is only rough.", "The lowest plasmon is taken as the first energy at which ε₁ rises through zero with an ε₂ under 2, or under 5 if that zero is sharp. The strongest peak of energy loss can lie far higher. Over 8 eV ε₁ often grazes zero, so the plasmon can be many eV wide, and another zero could have counted. Its energy hasn't been tested against measurement."], "structure": {"cell": {"a": 4.37, "c": 9.812}, "sites": [["Ca", "2a", 0, 0, 0], ["Ir", "2a", 0, 0, 0.3592], ["Ge", "4b", 0, 0.5, 0.2444], ["Si", "2a", 0, 0, 0.5915]], "relaxed_in": "r²SCAN", "starting_structure": "a calculated one from the Open Quantum Materials Database"}, "values": {"unscreened_plasma_energy_of_free_electrons_eV": 4.5, "least_unscreened_plasma_energy_over_polarisations_eV": 4.11, "polarisation_of_plasmon_and_onset": "along c", "lowest_plasmon_eV": 17.45, "interband_onset_eV": null, "reflectance_percent": {"450 nm": 46, "550 nm": 54, "633 nm": 64, "650 nm": 65}, "permittivity_at_633_nm": {"ε1": -10, "ε2": 17}, "dip_in_reflectance": {"wavelength_nm": 430, "reflectance_percent": 45}, "interband_ε2": {"0.5 eV": 32, "0.75 eV": 44, "1 eV": 29, "1.25 eV": 37, "1.5 eV": 45, "2 eV": 16, "3 eV": 14, "5 eV": 8.6}, "plasmonic_quality_−ε1/ε2_at_633_nm": 0.6, "colour_CIELAB": {"L*": 79, "a*": 5, "b*": 10, "C*": 11}, "sunlight_absorbed_by_an_opaque_piece_percent": 40, "daylight_through_a_10_nm_film_percent": 31, "width_of_hyperbolic_range_eV": 0.0, "absorption_of_a_small_sphere_in_water_um2_per_um3": {"400 to 700 nm": 17, "700 to 1350 nm": 4.0}, "mean_interband_ε2_from_800_to_2500_nm": 38}, "ground_state": {"method": "r²SCAN", "program": "dft", "energy_above_hull_meV_per_atom": 121, "magnetic_order": "none"}, "notes_on_the_results": {"notes": ["The free electrons' plasma energy is 4.50 eV (4.1 across c and 5.2 along c). The plasmon is given for light polarised along c, where the crystal conducts best. That polarisation's ε₁ first rises through zero at 1.10 eV, but with an ε₂ of 23 that is too damped to count as a plasmon. The lowest zero that is sharp, or has little loss, is the plasmon at 17.45 eV.", "Up to 8 eV, the mean ε₂ of the transitions between bands has local peaks of 45 at 0.7 eV and 46 at 1.4 eV. For light polarised along c, the ε₂ of the transitions between bands is already over 1 at 0.3 eV, the lowest energy that is looked at, so no onset is given. A clear window, in which it stays under 1 just above the plasmon, is looked for only where the plasmon lies under 5 eV.", "At 633 nm, by axis, ε is −15 + 19i across c and −1.2 + 15i along c. Depending on the polarisation, it reflects 71% across c and 50% along c, a contrast of 21 points.", "The absorption of a small sphere of it in water has no strong, clear peak between 0.5 and 5 eV, but rises to 60 μm² per μm³ by 5 eV. The sphere's plasmon needs ε₁ near −3.5 and a small ε₂.", "From 2.13 eV to 2.84 eV, ε₁ is negative for one polarisation and positive for another, and that is the widest of several such stretches. But to count as hyperbolic it has to be larger in size than ε₂ in both, and no such range is 0.05 eV wide. Within that stretch it comes nearest at 2.48 eV, where ε is −2.9 + 11i across c and 3.3 + 13i along c."]}, "run_times": {"this_property": ["r²SCAN single point with independent-particle optics (5 atoms, 600 k-points, 69 bands, k·p interpolation between the k-points): 41 s on 4 vCPUs (AMD EPYC)."]}}